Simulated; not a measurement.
{"formula": "GdReH9", "space_group": "P6_3/mmc", "property": "electric field gradients and quadrupole couplings", "method": {"name": "r²SCAN", "program": "dft", "known_error": "In our tests on 74 crystals, none a known magnet or with a U, 83 quadrupole couplings lay typically 10% from the measured ones, but small ones can be far off, and in four salts with nearly degenerate d orbitals Fe's Mössbauer splittings were mostly 1.6 to 3 times too large."}, "notes": ["The gradients are for atoms at rest. Vzz is the tensor's principal value of largest size. A coupling is the size of eQVzz/h, for the isotope's tabulated quadrupole moment Q (Stone, IAEA, INDC(NDS)-0833, 2021). A site's number counts its element's sites in the structure's order. The gradients are calculated with harder PAW data than usual, which can change the gradients at elements other than Re by about a tenth.", "Spin–orbit coupling is left out, which can move the gradients at and beside Gd and Re. In our tests it moved some heavy elements' by next to nothing, and Bi's in Bi₂Se₃ by over half.", "The gradient at Gd is less sure than the known error says: in our tests on three metals, Gd's was 0.4 to 1.6 times the measured one.", "The gradients are those of the magnetic state, whose order, uneven filling of the orbitals or slight distortion can give a site a gradient or an asymmetry that the structure's symmetry forbids. Where it makes a site's atoms differ, the largest is given. An NQR line leaves out the hyperfine field of that order, which would split it.", "Our tests had no ²H.", "The remaining notes are on the crystal's structure and ground state.", "The ground state's two gaps alone don't show whether spin–orbit coupling has inverted the bands.", "r²SCAN can choose the wrong magnetic order, or give one to a crystal that really has none."], "caution": "The crystal's structure or ground state is in some doubt; see the notes after the results.", "structure": {"cell": {"a": 4.821, "c": 8.51}, "sites": [["Gd", "2a", 0, 0, 0], ["Re", "2c", "1/3", "2/3", 0.25], ["H", "6h", 0.13, 0.26, 0.25], ["H", "12k", 0.4784, 0.9568, 0.1085]], "relaxed_in": "r²SCAN", "starting_structure": "a guess, made by putting other elements into another crystal's structure, and relaxing or resizing it with learned potentials"}, "values": {"sites": {"Gd": {"Vzz_1e21_V_per_m2": -15.8, "asymmetry": 0.08, "isotope": "155Gd", "quadrupole_coupling_size_MHz": 485, "highest_NQR_line_MHz": 243}, "Re": {"Vzz_1e21_V_per_m2": 2.07, "asymmetry": 0.54, "Vzz_axis": "at right angles to c", "isotope": "187Re", "quadrupole_coupling_size_MHz": 97.2, "highest_NQR_line_MHz": 27.7}, "H1": {"Vzz_1e21_V_per_m2": 0.91, "asymmetry": 0.61, "isotope": "2H", "quadrupole_coupling_size_MHz": 0.063, "highest_NQR_line_MHz": 0.057}, "H2": {"Vzz_1e21_V_per_m2": 1.05, "asymmetry": 0.31, "isotope": "2H", "quadrupole_coupling_size_MHz": 0.072, "highest_NQR_line_MHz": 0.06}}}, "ground_state": {"method": "r²SCAN", "program": "dft", "energy_above_hull_meV_per_atom": 47, "magnetic_order": "antiferromagnetic"}, "notes_on_the_results": {"notes": ["By Löwdin's projections, Re's d orbitals hold 6.08 electrons, and dxy + dx²−y² − (dxz + dyz)/2 − dz² is +0.01, with z along the axis of Vzz. These counts move charge from anions to cations, so they compare only between sites with like neighbours, and to about 0.03 electron. A positive imbalance makes Vzz more positive, but uneven p orbitals, which aren't counted, often outweigh it.", "The remaining notes are on the crystal's structure and ground state.", "In its magnetic order, a distortion strains the crystal by up to 0.5% and shifts atoms by up to 0.07 Å, which is averaged out in the structure that is given.", "In r²SCAN, a gap as narrow as this crystal's is often half the real one, or less."]}, "run_times": {"this_property": ["r²SCAN single point with electric field gradients (44 atoms, 128 k-points, spin-polarised, 800 eV cutoff): 51 s on 16 vCPUs (AMD EPYC).", "r²SCAN single point (44 atoms, 128 k-points, spin-polarised): 27 s on 16 vCPUs (AMD EPYC).", "Together these used 21 vCPU-minutes."]}}